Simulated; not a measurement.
{"formula": "MnFePd14", "space_group": "P4/mmm", "property": "magnetic ground state among collinear orders", "method": {"name": "r²SCAN", "program": "dft", "known_error": "On metals of V to Ni other than oxides and halides in our tests, it told rightly whether a magnet has a net moment or is an antiferromagnet in 82 of 96, made strong magnets' net moments 14% too large on average, and gave moments to 13 of 22 that have no magnetic order. Its competing phases and elements may have used any of our builds. Put on one zero, their energies agreed within 0.13 meV per atom in nine of ten, but about one magnetic run in fifty ended in another state."}, "notes": ["The moments are spins alone, and a site's is that within a sphere whose radius is about 0.4 of its atom's shortest bond.", "A label such as Pd1 counts that element's sites, in the structure's order.", "Moments that are too large can reverse the polarisation's sign, as they do in iron.", "r²SCAN puts the magnetic metals Cr, Fe and Co too low in energy beside many of their compounds, so one that has been made can seem unstable, most of all where that element is among its competing phases.", "In our tests r²SCAN made most magnetic metals' net moments too large, a few by over half. A weak moment can be several times too large, and even a large one may not be real."], "caution": "Some of these results are doubtful; see the notes after them.", "structure": {"cell": {"a": 5.507, "c": 7.798}, "sites": [["Mn", "1a", 0, 0, 0], ["Fe", "1c", 0.5, 0.5, 0], ["Pd", "1b", 0, 0, 0.5], ["Pd", "1d", 0.5, 0.5, 0.5], ["Pd", "2e", 0, 0.5, 0.5], ["Pd", "2f", 0, 0.5, 0], ["Pd", "8r", 0.2516, 0.2516, 0.2437]], "relaxed_in": "r²SCAN", "starting_structure": "a calculated one from the Alexandria database"}, "values": {"magnetic_order": "ferromagnetic", "kind_of_order_is_decided_in_this_method": true, "net_moment_μB_per_formula_unit": 12.4, "magnetisation_T": 0.61, "site_moments_μB": {"Mn": 4.16, "Fe": 3.6, "Pd1": 0.25, "Pd2": 0.2, "Pd3": 0.34, "Pd4": 0.39, "Pd5": 0.37}, "spin_polarisation_at_fermi_level_percent": -58, "list_of_orders": [{"order": "parallel spins", "energy_meV_per_magnetic_atom": 0}, {"order": "spins opposed in none of the Fe–Mn pairs at 3.89 Å, none of the Fe–Fe pairs at 5.51 Å and all of the Mn–Mn pairs at 7.80 Å", "energy_meV_per_magnetic_atom": 9.1}, {"order": "spins opposed in half of the Fe–Mn pairs at 3.89 Å, none of the Fe–Fe pairs at 5.51 Å and all of the Mn–Mn pairs at 7.80 Å", "energy_meV_per_magnetic_atom": 40}, {"order": "Fe opposed to Mn (spins opposed in all of the Fe–Mn pairs at 3.89 Å, none of the Fe–Fe pairs at 5.51 Å and none of the Mn–Mn pairs at 7.80 Å)", "energy_meV_per_magnetic_atom": 75}]}, "ground_state": {"method": "r²SCAN", "program": "dft", "energy_above_hull_meV_per_atom": 10}, "notes_on_the_results": {"notes": ["By their coarse meshes of k-points, the list's energies can be several meV off.", "The polarisation is averaged over about 0.1 eV, and is negative since it favours the minority spin.", "This is the lowest state found from 11 collinear starts. The list's distances and energies, per Mn or Fe atom, are from rougher runs with fewer k-points, on the structure relaxed from parallel spins. With the full k-points, and relaxed only where that promised a gain, the best other state lies 16.1 meV per Mn or Fe atom higher. The list leaves out further states, from +51 up."]}}